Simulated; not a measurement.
{"formula": "Ca2TiMoO6", "space_group": "P-1", "property": "refractive index and optical absorption", "method": {"name": "r²SCAN+U by independent particles, moved to HSE06's gap, without excitons, local fields, phonons or spin–orbit coupling", "program": "dft", "known_error": "We have no test on magnets, and in our tests on 54 other crystals with direct gaps over 1.2 eV, it missed the refractive index measured below the gap by 3% on average."}, "notes": ["Those differ slightly, which adds to the error of any difference between the runs, and can by itself fail a check.", "In a magnet one shift for all transitions is crude, and those within an ion's own shell, which colour many such crystals, are missing.", "The onsets share the error of HSE06's gap. In our one test on a magnet of a 4d or 5d metal HSE06's gap was about 2 eV wider than the measured one, and in 44 magnetic insulators of 3d metals it missed by 0.7 eV on average.", "The remaining notes are on the crystal's structure and ground state.", "The gap in r²SCAN+U may be too narrow, but a U on Mo or W can also open a gap in a crystal that is really a metal.", "r²SCAN+U can choose the wrong magnetic order, or give one to a crystal that really has none.", "With a U, an order of the d orbitals can distort a crystal far more than it really does."], "caution": "Some of these results are doubtful; see the notes after them.", "structure": {"cell": {"a": 5.421, "b": 5.573, "c": 7.673, "alpha": 89.89, "beta": 89.73, "gamma": 89.98}, "sites": [["Ca", "2i", 0.0143, 0.5529, 0.251], ["Ca", "2i", 0.4884, 0.0449, 0.249], ["Ti", "1a", 0, 0, 0], ["Ti", "1b", 0, 0, 0.5], ["Mo", "1e", 0.5, 0.5, 0], ["Mo", "1h", 0.5, 0.5, 0.5], ["O", "2i", 0.0863, 0.0255, 0.7496], ["O", "2i", 0.1958, 0.285, 0.4516], ["O", "2i", 0.2018, 0.2928, 0.0446], ["O", "2i", 0.2873, 0.8026, 0.0458], ["O", "2i", 0.2937, 0.7947, 0.4545], ["O", "2i", 0.4135, 0.5241, 0.7501]], "relaxed_in": "r²SCAN+U (U = 1.4 eV on Ti and 2.7 eV on Mo)", "starting_structure": "a calculated one from the Open Quantum Materials Database"}, "values": {"refractive_index_at_long_wavelengths": 2.5, "electronic_permittivity": 6.29, "refractive_index_at_589_nm": 2.04, "refractive_index_at_589_nm_by_polarisation": {"at 3° from c": 0.85, "at 20° from a": 2.6, "at 21° from b": 2.65}, "birefringence_at_long_wavelengths": 0.356, "birefringence_at_589_nm": 1.803, "abbe_number": null, "onset_of_direct_absorption_at_1_per_μm_eV": 1.52, "onset_above_band_gap_eV": 0.05, "onset_of_direct_absorption_at_10_per_μm_eV": 1.6, "direct_absorption_at_589_nm_per_μm": 7.5, "efficiency_of_an_ideal_solar_cell_0.5_μm_thick_by_direct_absorption_percent": 29.9}, "ground_state": {"method": "r²SCAN+U", "program": "dft", "energy_above_hull_meV_per_atom": 5, "magnetic_order": "antiferromagnetic"}, "notes_on_the_results": {"notes": ["Every transition is moved up by 0.15 eV, which makes the least direct gap 1.50 eV, as in HSE06. The band gap in HSE06 is 1.47 eV, and without phonons nothing is absorbed between the two.", "The transition across r²SCAN+U's least direct gap is weak: its Kane energy 2|p|²/m is 0.29 eV, as a mean over polarisations. No transition at that point up to 3.0 eV higher has a mean Kane energy of 1 eV. But absorption is strong just above that gap, so the transition across the least direct gap doesn't describe the edge.", "Some polarisation reaches 1 per μm at 1.50 eV, and at 1.82 eV all of them do, a spread of 0.31 eV. The first polarisation lies nearly perpendicular to the ab plane and the last at 45° from b, 88° apart.", "Up to 9 eV, the mean ε₂, smoothed, has peaks of 5.9 at 1.7 eV, 4.7 at 2.8 eV, 6.6 at 5.0 eV and 5.2 at 8.5 eV.", "Light of 589 nm lies above the direct gap, so the index there is the real part of a complex one, which we haven't tested and which can change fast with the wavelength. The mean index rises by 0.5889 from 656 to 486 nm, for an Abbe number of 1.8, which doesn't count, since the crystal absorbs at or near those wavelengths.", "The mean indices, the absorption, its onsets and the efficiency are from n and k averaged over the three principal polarisations, whose permittivities are the eigenvalues of the complex tensor. The electronic permittivity is the mean of those eigenvalues in the static limit, and so needn't be the mean index squared. At 589 nm the three polarisations have indices of 0.85, 2.61 and 2.65, and coefficients 4πk/λ of 20, 1.7 and 1.0 per μm. The onsets that are given for single polarisations are for linear ones, which needn't be these. Where the polarisations differ much, a real film or powder can be far from their mean, depending on its grains' size and orientation. Strong transitions at lower photon energies push at least one polarisation's ε₁ near or below zero there. Local fields and those transitions' lifetimes would move and weaken that resonance, so the values at this wavelength are only rough.", "Sunlight (AM1.5G) offers 30.2 mA/cm² above the band gap of 1.47 eV, of which a film 500 nm thick on a mirror, with no reflection at its front, absorbs 27.8. With only the radiative loss of a perfect absorber with that gap, a film's efficiency would be 29.9%.", "HSE06 can hold up moments and open a false gap in a compound of a 4d or 5d metal that is really a metal, as many ruthenates and molybdates are.", "The remaining notes are on the crystal's structure and ground state.", "The crystal's structure is within 0.1 Å of space group P2_1/m.", "The crystal's relaxation began in space group P2_1/m with 20 atoms in the primitive cell, and didn't keep that symmetry."]}, "run_times": {"this_property": ["HSE06 single point (40 atoms, 16 k-points, spin-polarised): 88 s on 32 vCPUs (AMD EPYC).", "PBEsol+U single point, 2 runs (40 atoms, 8 k-points, spin-polarised): 24 s each on 4 vCPUs (AMD EPYC).", "PBEsol+U search for the lowest filling of the orbitals (40 atoms, 8 k-points, spin-polarised, light settings): 3.4 min on 4 vCPUs (AMD EPYC).", "HSE06 single point (40 atoms, 16 k-points, spin-polarised): 5.0 min on 32 vCPUs (AMD EPYC).", "r²SCAN+U single point with independent-particle optics, 2 runs (40 atoms, 90 k-points, spin-polarised): 2.3 min (1 k-point for the optics, 130 empty bands) and 99 min (186 empty bands) on 16 vCPUs (AMD EPYC).", "Together these used 31 vCPU-hours."]}}